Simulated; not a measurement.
{"formula": "Ca5GeSe6", "space_group": "C2/m", "property": "Seebeck coefficient against doping and temperature", "of": {"carriers": "electrons"}, "method": {"name": "Boltzmann equation at a constant relaxation time, on HSE06's bands with spin–orbit coupling, as our own script fitted them to its levels and r²SCAN's", "program": "The DFT code and BoltzTraP2 26.3.1", "known_error": "In our only tests with gaps over 1 eV in r²SCAN, on three oxides and TiCoSb, whose gaps reach 2.2 eV, it fell short of all 14 measured coefficients, typically by a third."}, "notes": ["BoltzTraP2 interpolated the bands from 462 k-points that symmetry leaves distinct, and misses further points near the edges by about 1 meV.", "Each mass is that of one parabolic band with as many electrons and the same conductivity or Seebeck coefficient.", "The values without an axis are for grains of all orientations side by side. In so low a symmetry the axes are the conductivity's principal ones, which are found anew at each doping and temperature.", "While one sign of carrier conducts, the coefficient depends on how the relaxation time changes with energy, and not on its length. The second set of values has scattering in proportion to the density of states, which in doped crystals missed measurements by more, nearly always falling short, and sometimes had the wrong sign.", "The highest power factor is sought among the dopings of 10¹⁷ to 10²¹ per cm³ that give the coefficient the carriers' own sign, and leave the Fermi level within 0.5 eV of the gap.", "Doping only moves the Fermi level in the static crystal's bands, which is crude at 10²¹ per cm³. Phonon drag and polarons are left out, and whether the crystal can be so doped or so heated isn't calculated.", "The remaining notes are on the crystal's structure and ground state.", "The gap in r²SCAN+rVV10 is typically 20 to 30% too narrow, by our tests."], "structure": {"cell": {"a": 7.191, "b": 12.453, "c": 7.19, "beta": 109.47}, "sites": [["Ca", "2a", 0, 0, 0], ["Ca", "4g", 0, 0.3338, 0], ["Ca", "4h", 0, 0.1667, 0.5], ["Ge", "2d", 0, 0.5, 0.5], ["Se", "4i", 0.2543, 0, 0.7459], ["Se", "8j", 0.2461, 0.3361, 0.7469]], "relaxed_in": "r²SCAN+rVV10", "starting_structure": "a calculated one from the Alexandria database"}, "values": {"net_doping_per_cm3": [1e+18, 1e+19, 1e+20, 1e+21], "seebeck_coefficient_microvolt_per_K": {"300 K": [-492, -296, -122, -27], "600 K": [-582, -385, -196, -53], "900 K": [-634, -436, -242, -78]}, "seebeck_coefficient_with_scattering_by_density_of_states_microvolt_per_K": {"300 K": [-442, -250, -89, -13], "600 K": [-535, -338, -155, -23], "900 K": [-586, -388, -198, -34]}, "seebeck_coefficient_by_axis_microvolt_per_K": {"best conducting": {"300 K": [-490, -294, -121, -26], "600 K": [-581, -384, -196, -60], "900 K": [-632, -434, -241, -91]}, "second": {"300 K": [-493, -297, -122, -31], "600 K": [-584, -386, -197, -49], "900 K": [-633, -435, -241, -70]}, "third": {"300 K": [-493, -297, -123, -25], "600 K": [-582, -385, -196, -48], "900 K": [-636, -438, -245, -73]}}, "conductivity_over_relaxation_time_1e18_per_ohm_m_s": {"300 K": [0.071, 0.71, 7.0, 67], "600 K": [0.07, 0.7, 7.0, 64], "900 K": [0.069, 0.69, 6.8, 61]}, "conductivity_over_relaxation_time_by_axis_1e18_per_ohm_m_s": {"best conducting": {"300 K": [0.073, 0.73, 7.2, 68], "600 K": [0.071, 0.71, 7.1, 66], "900 K": [0.069, 0.69, 6.9, 64]}, "second": {"300 K": [0.07, 0.71, 7.0, 66], "600 K": [0.07, 0.7, 7.0, 64], "900 K": [0.069, 0.69, 6.8, 59]}, "third": {"300 K": [0.07, 0.7, 7.0, 66], "600 K": [0.069, 0.69, 6.9, 63], "900 K": [0.068, 0.68, 6.8, 59]}}, "fermi_level_above_the_conduction_band_bottom_eV": {"300 K": [-0.08, -0.02, 0.07, 0.35], "600 K": [-0.22, -0.1, 0.04, 0.35], "900 K": [-0.38, -0.2, 0.0, 0.33]}, "conductivity_mass_in_electron_masses": {"300 K": [0.39, 0.4, 0.4, 0.42], "600 K": [0.4, 0.4, 0.4, 0.44], "900 K": [0.41, 0.41, 0.41, 0.46]}, "seebeck_mass_in_electron_masses": {"300 K": [0.99, 0.99, 0.99, 0.91], "600 K": [1.0, 1.0, 1.0, 0.89], "900 K": [0.99, 0.99, 0.99, 0.91]}, "highest_power_factor_over_relaxation_time_1e10_W_per_m_K2_s": {"300 K": 11, "600 K": 30, "900 K": 50}, "doping_at_that_power_factor_per_cm3": {"300 K": 9e+19, "600 K": 2e+20, "900 K": 3e+20}, "seebeck_coefficient_at_that_power_factor_microvolt_per_K": {"300 K": -132, "600 K": -133, "900 K": -148}, "gap_of_these_bands_eV": 2.91}, "ground_state": {"method": "r²SCAN+rVV10", "program": "dft", "energy_above_hull_meV_per_atom": 40, "magnetic_order": "none"}, "notes_on_the_results": {"notes": ["The bands are r²SCAN's, corrected by a fit to HSE06's own levels at 38 k-points. Near the edges the fit misses a point that is left out of it by about 2 meV, on average.", "The bands have a gap of 2.91 eV, against a gap of 2.50 eV in r²SCAN with spin–orbit coupling.", "Within 0.3 eV of their bottom, the conduction bands have minima at the zone-boundary point k = (0.5, 0.5, −0.5) (2 valleys) and at the zone-boundary point k = (0, 1, 0) (one valley). Here k is in the reciprocal axes of the conventional cell. Valleys with a barrier of under 15 meV between them count as one."]}, "run_times": {"this_property": ["r²SCAN single point, 2 runs (12 atoms): 12 s (32 k-points) and 27 s (135 k-points) on 4 vCPUs (AMD EPYC).", "r²SCAN single point with band energies, 2 runs (12 atoms, 32 k-points): 9 s (bands at 56 k-points) and 16 s (bands at 80 k-points) on 16 vCPUs (AMD EPYC).", "r²SCAN+SOC single point with band energies, 9 runs (12 atoms, 32 k-points): from 12 s (bands at 8 k-points) to 95 s (bands at 70 k-points) on 16 vCPUs, summing to 6.1 min.", "Gaussian-process model of a hybrid's correction to the bands, 3 runs: 1 to 2 s each on 4 vCPUs (Intel Xeon), summing to 5 s.", "HSE06+SOC single point with band energies, 3 runs (12 atoms, 18 k-points, light settings): from 56 s to 3.1 min (both of those: bands at 9 k-points) on 32 vCPUs, summing to 5.1 min.", "BoltzTraP2, band interpolation and Boltzmann transport (12 atoms, 11 bands, 462 irreducible k-points): 5 s on 4 vCPUs (Intel Xeon).", "BoltzTraP2, band interpolation and search for valleys (12 atoms, 11 bands, 462 irreducible k-points): 3 s on 4 vCPUs (Intel Xeon).", "Together these used 4.5 vCPU-hours."]}}